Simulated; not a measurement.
{"formula": "PuGeF7", "space_group": "P2_1", "property": "relaxed structure and formation energy", "method": {"name": "r²SCAN", "program": "dft", "known_error": "On compounds of Pa to Cm in our tests, with or without rVV10, it missed over 50 measured formation enthalpies by 0.07 to 0.08 eV per atom and 147 volumes by 2.2% on average."}, "notes": ["The values with spin–orbit coupling rest on a further run, with no atom moved and the spins started along c. All the others leave it out. With Pa to Cm we haven't tested the coupling's effect on the formation energy against measurement, and it can differ much between functionals and between programs.", "The hull is built from a list of measured and predicted phases of these elements, in the same method. Most of those were relaxed by a learned potential and then loosely by DFT, which in a few left the potential's cell as it was.", "In our tests the cohesive energies of Th to Cm missed by up to 1 eV per atom.", "The density takes Pu's mass number as 244.", "A label such as F1 counts that element's sites, in the structure's order.", "Our list of phases has no other structure of this formula, so none was compared.", "A partly filled 5f shell has several states in r²SCAN, and a calculation can end in one that is up to 0.1 eV per atom above the lowest, with another gap and another ranking of the magnetic orders.", "The moments on plutonium are the spins alone, without the orbital moment, which opposes the spin and is usually as large or larger. The real moments on plutonium, and their order, may be quite different, or they may vanish. With five 5f electrons plutonium's real moment is about 1 μB at most, and with six it is zero, so a larger spin here doesn't mean a larger real moment.", "Plutonium has no stable isotope, so this crystal is radioactive.", "r²SCAN can choose the wrong magnetic order, or give one to a crystal that really has none."], "caution": "Some of these results are doubtful; see the notes after them.", "structure": {"cell": {"a": 6.013, "b": 5.418, "c": 8.117, "beta": 100.64}, "sites": [["Pu", "2a", 0.174, 0, 0.1843], ["Ge", "2a", 0.2986, 0.9863, 0.7158], ["F", "2a", 0.0565, 0.1795, 0.7146], ["F", "2a", 0.0894, 0.355, 0.0313], ["F", "2a", 0.1231, 0.7153, 0.7117], ["F", "2a", 0.2489, -0.0038, 0.492], ["F", "2a", 0.3562, 0.9688, 0.9427], ["F", "2a", 0.4624, 0.2891, 0.2904], ["F", "2a", 0.5149, 0.75, 0.2695]], "relaxed_in": "r²SCAN", "before_relaxation": {"source": "a guess, made by putting other elements into another crystal's structure, and relaxing or resizing it with learned potentials", "space_group": "P2_1", "cell": {"a": 5.964, "b": 5.56, "c": 8.074, "beta": 102.04}, "sites": [["Pu", "2a", 0.1614, 0, 0.1892], ["Ge", "2a", 0.3086, 0.9882, 0.7202], ["F", "2a", 0.0805, 0.2036, 0.7103], ["F", "2a", 0.0887, 0.3534, 0.0363], ["F", "2a", 0.1049, 0.743, 0.6997], ["F", "2a", 0.2706, 0.001, 0.4938], ["F", "2a", 0.3537, 0.9723, 0.9478], ["F", "2a", 0.47, 0.2676, 0.2772], ["F", "2a", 0.48, 0.7255, 0.2596]]}}, "values": {"formation_energy_eV_per_atom": -3.327, "energy_above_hull_meV_per_atom": 0, "cohesive_energy_eV_per_atom": 4.8, "band_gap_eV": 0.93, "gap_is_direct": true, "least_direct_gap_eV": 0.93, "density_g_per_cm3": 5.75, "volume_Å3_per_atom": 14.44, "magnetic_order": "ferromagnetic", "kind_of_order_is_decided_in_this_method": false, "net_moment_μB_per_formula_unit": 5.0, "formation_energy_with_spin_orbit_eV_per_atom": -3.311, "band_gap_with_spin_orbit_eV": 0.84, "dimensions_of_bonding": 3, "is_polar": true, "nearest_neighbours_Å": {"Ge–F": 1.79, "Pu–F": 2.27}, "neighbours": {"Pu": "8 F at 2.27 to 2.46 Å", "Ge": "6 F (2 at 1.79, 1 at 1.80 and 3 at 1.81 Å) [GeF₆ octahedron]", "F1, F3, F4, F5, F6 and F7": "1 Ge at 1.79 to 1.81 Å and 1 Pu at 2.38 to 2.46 Å", "F2": "2 Pu at 2.27 and 2.30 Å (139° apart)"}, "lowest_mixture_of_other_formulas": [{"formula": "GeF4", "space_group": "Cmce", "share_of_atoms": 0.556, "formation_energy_eV_per_atom": -2.532, "structure_is_from": "our own calculations"}, {"formula": "PuF3", "space_group": "P-3c1", "share_of_atoms": 0.444, "formation_energy_eV_per_atom": -4.194, "structure_is_by_analogy": true}], "energy_above_that_mixture_meV_per_atom": -57}, "notes_on_the_results": {"notes": ["DFT reaches this structure both by itself and after a learned potential has taken the relaxation's first steps. No distortion of lower symmetry was looked for, except any that an order of spins or orbitals brings, so the crystal may be unstable against one.", "Through its 8 F, Pu shares corners with 2 Pu and 6 Ge. Through its 6 F, Ge shares corners with 6 Pu.", "The formation energy is relative to distorted δ-Pu (not its usual form, antiferromagnetic in r²SCAN, unlike the real metal), diamond Ge and F₂ molecules.", "The GeF₄ in the mixture lies 4 meV per atom below a measured form, which is in space group I-43m (COD 1530188).", "The magnetic order is undecided, since the lowest states are too close to rank with confidence.", "The band gap is direct, at the zone-boundary point k = (0, 0, 0.5). Both edges of the gap belong to the majority spin. The conduction bands are as low at Γ, to within 0.01 eV. r²SCAN puts the filled 5f levels of plutonium too high and the empty ones too low, so the real gap may be much wider than r²SCAN's, as it was by 1.5 to 2 eV in our tests of three dioxides. Here k is in the reciprocal axes of the conventional cell."]}, "run_times": {"relaxation_and_ground_state": ["The learned potential PET-OMat, first guess at the structure, which DFT may not use (18 atoms): 12 s on 4 vCPUs (Intel Xeon).", "r²SCAN single point, 2 runs (18 atoms, 36 k-points, spin-polarised): 2.1 to 4.1 min each on 4 vCPUs (Intel Xeon).", "r²SCAN single point, 17 runs (spin-polarised): from 57 s (18 atoms, 80 k-points, light settings) to 5.4 min (36 atoms, 40 k-points, light settings) on 16 vCPUs, summing to 43 min.", "r²SCAN relaxation, 2 runs (18 atoms, spin-polarised, 11 steps): 8.4 min (36 k-points) and 9.2 min (72 k-points) on 16 vCPUs (Intel Xeon).", "r²SCAN single point with band energies, 3 runs (18 atoms, spin-polarised): from 1.8 min (48 k-points, bands at 17 k-points) to 4.4 min (144 k-points, bands at 161 k-points) on 16 vCPUs (Intel Xeon), summing to 8.5 min.", "r²SCAN+SOC single point with band energies (18 atoms, 48 k-points, bands at 17 k-points): 6.8 min on 16 vCPUs (Intel Xeon).", "Together these used 21 vCPU-hours."]}}